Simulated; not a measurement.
{"formula": "Y3Au5", "space_group": "P-62m", "property": "Mössbauer parameters", "of": {"nucleus": "197Au"}, "method": {"name": "r²SCAN", "program": "dft", "known_error": "Those of linear gold(I) were 11 to 38% too small, and those of square-planar gold(III) up to 1.9 mm/s off, most of all where the measured one is near zero."}, "notes": ["Spin–orbit coupling is left out, which can move the gradients at and beside Au. In our tests it moved some heavy elements' by next to nothing, and Bi's in Bi₂Se₃ by over half.", "The line was fitted to shifts from −1.47 to +2.45 mm/s, so one outside that range may be further off."], "structure": {"cell": {"a": 7.376, "c": 3.752}, "sites": [["Y", "3f", 0.3804, 0, 0], ["Au", "2d", "1/3", "2/3", 0.5], ["Au", "3g", 0.7692, 0, 0.5]], "relaxed_in": "r²SCAN", "starting_structure": "a calculated one from the Alexandria database"}, "values": {"sites": {"Au1": {"isomer_shift_mm_per_s": null, "quadrupole_splitting_mm_per_s": 2.36, "Vzz_1e21_V_per_m2": 22.3, "asymmetry": 0, "Vzz_axis": "along c"}, "Au2": {"isomer_shift_mm_per_s": null, "quadrupole_splitting_mm_per_s": 3.84, "Vzz_1e21_V_per_m2": 36.0, "asymmetry": 0.17, "Vzz_axis": "along c"}}}, "ground_state": {"method": "r²SCAN", "program": "dft", "energy_above_hull_meV_per_atom": 52, "magnetic_order": "none"}, "notes_on_the_results": {"notes": ["The parameters are for atoms at rest. Velocities are for the γ ray of 77.3 keV. The splitting has the sign of eQVzz, for the ground level's tabulated quadrupole moment Q of +547 mb (Stone, IAEA, INDC(NDS)-0833, 2021). A site's number counts its element's sites in the structure's order.", "At Au1 the isomer shift comes out as +6.36 mm/s.", "At Au2 the isomer shift comes out as +4.27 mm/s.", "By Löwdin's projections in the DFT code, Au1's d orbitals hold 9.58 electrons, and dxy + dx²−y² − (dxz + dyz)/2 − dz² is +0.01, with z along the axis of Vzz; Au2's d orbitals hold 9.66 electrons, and dxy + dx²−y² − (dxz + dyz)/2 − dz² is −0.02, with z along the axis of Vzz. These counts move charge from anions to cations, so they compare only between sites with like neighbours, and to about 0.03 electron. A positive imbalance makes Vzz more positive, but uneven p orbitals, which aren't counted, often outweigh it.", "The isomer shift is against a source in Pt, from the density at the nucleus by a straight line that is fitted to the measured shifts of 12 sites. It misses those by nearly a fifth of their range, so the shift isn't given as a value."]}, "run_times": {"this_property": ["r²SCAN single point with electric field gradients (8 atoms, 2,662 k-points): 2.4 min on 4 vCPUs (Intel Xeon).", "r²SCAN single point with electric field gradients on a coarser k-mesh as a check (8 atoms, 1,377 k-points): 44 s on 4 vCPUs (Intel Xeon).", "r²SCAN single point (8 atoms, 637 k-points): 28 s on 4 vCPUs (AMD EPYC).", "Together these used 15 vCPU-minutes."]}}